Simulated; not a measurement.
{"formula": "Sr2LuBiO6", "space_group": "P2_1/c", "property": "electric field gradients and quadrupole couplings", "method": {"name": "r²SCAN", "program": "dft", "known_error": "In our tests on 74 crystals, 83 quadrupole couplings of various elements lay typically 10% from the measured ones, and within 25% four times in five, though small ones can be far off."}, "notes": ["The gradients are for atoms at rest. Vzz is the tensor's principal value of largest size. A coupling is the size of eQVzz/h, for the isotope's tabulated quadrupole moment Q (Stone, IAEA, INDC(NDS)-0833, 2021, and for Bi arXiv:2503.19488). A site's number counts its element's sites in the structure's order. The gradients are calculated with harder PAW data than usual, which can change the gradients at elements other than Bi by about a tenth.", "Spin–orbit coupling is left out, which can move the gradients at and beside Lu and Bi. In our tests it moved some heavy elements' by next to nothing, and Bi's in Bi₂Se₃ by over half.", "The remaining notes are on the crystal's structure and ground state.", "The gap in r²SCAN is typically 20 to 30% too narrow, by our tests.", "With spin–orbit coupling a gap in r²SCAN is usually too narrow, so it needn't be nearer the real one than the gap without."], "caution": "Some of these results are doubtful; see the notes after them.", "structure": {"cell": {"a": 5.859, "b": 5.949, "c": 10.175, "beta": 125.07}, "sites": [["Sr", "4e", 0.26, 0.0401, 0.7501], ["Lu", "2a", 0, 0, 0], ["Bi", "2d", 0.5, 0, 0.5], ["O", "4e", 0.1695, 0.027, 0.2556], ["O", "4e", 0.2592, 0.7047, 0.045], ["O", "4e", 0.3442, 0.2144, 0.0464]], "relaxed_in": "r²SCAN", "starting_structure": "a calculated one from the Materials Project"}, "values": {"sites": {"Sr": {"Vzz_1e21_V_per_m2": -4.97, "asymmetry": 0.2, "isotope": "87Sr", "quadrupole_coupling_size_MHz": 36.7, "highest_NQR_line_MHz": 6.09}, "Lu": {"Vzz_1e21_V_per_m2": 2.59, "asymmetry": 0.48, "isotope": "175Lu", "quadrupole_coupling_size_MHz": 219, "highest_NQR_line_MHz": 45.8}, "Bi": {"Vzz_1e21_V_per_m2": 3.14, "asymmetry": 0.81, "Vzz_axis": "at 49° to its shortest bond (to O)", "isotope": "209Bi", "quadrupole_coupling_size_MHz": 32.0, "highest_NQR_line_MHz": 5.04}, "O1": {"Vzz_1e21_V_per_m2": 8.78, "asymmetry": 0.07, "isotope": "17O", "quadrupole_coupling_size_MHz": 5.44, "highest_NQR_line_MHz": 1.63}, "O2": {"Vzz_1e21_V_per_m2": 8.64, "asymmetry": 0.18, "isotope": "17O", "quadrupole_coupling_size_MHz": 5.35, "highest_NQR_line_MHz": 1.59}, "O3": {"Vzz_1e21_V_per_m2": 8.62, "asymmetry": 0.18, "isotope": "17O", "quadrupole_coupling_size_MHz": 5.33, "highest_NQR_line_MHz": 1.59}}}, "ground_state": {"method": "r²SCAN", "program": "dft", "energy_above_hull_meV_per_atom": 0, "magnetic_order": "none"}, "notes_on_the_results": {"notes": ["By Löwdin's projections, Bi's p orbital along the axis of Vzz holds 0.56 electrons, and the two across it 0.57 each on average. These counts move charge from anions to cations, so they compare only between sites with like neighbours, and to about 0.03 electron. In our tests an imbalance of under 0.2 electron followed the gradient poorly.", "Where the asymmetry is near 1, Vzz's sign and axis say little."]}, "run_times": {"this_property": ["r²SCAN single point with electric field gradients (20 atoms, 140 k-points, 800 eV cutoff): 26 s on 16 vCPUs (AMD EPYC).", "r²SCAN single point (20 atoms, 140 k-points): 22 s on 16 vCPUs (AMD EPYC).", "Together these used 13 vCPU-minutes."]}}